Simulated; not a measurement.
{"series": "Permittivity and gap: perovskite CaTiO₃ with 4 Na for Ca and 4 M for Ti in 8 formula units, with its cations in a quasi-random order, stress-free", "what_changes": "M", "about": "These values are gathered from the members' own records, and the series may have further members that aren't given here. A pair of members is compared in the methods that have both. The methods disagree on it if two put it in opposite orders, each by more than any stated margin, and it's otherwise too close to tell if one is within that margin. Signs are counted likewise. A percentage is null where the mean size is within the margin. Agreement between methods doesn't show that they're right.", "quantities": [{"quantity": "1000 over the mean static permittivity", "methods_and_checks": ["DFT in VASP at 0 K, in small ordered cells, from structures that the learned potential PET-MAD proposed. Each functional has its own relaxations. A ferroelectric cell's permittivity is that of one frozen domain. So a dopant or strain that makes it more polar can lower it here, and yet raise it at room temperature, by bringing the Curie point nearer. No such permittivity has a check against measurements. Of the checks against measurements that bear on such cells, r²SCAN+rVV10 passed 2 and missed 3, as the members' records say. It missed the check of changes with doping and alloying. A doped cell is one arrangement in one shape of cell, either of which can decide the sign of a change. Undoped CaTiO₃'s permittivity in r²SCAN+rVV10 is about 290 to 590 along its axes, against a measured 170 at room temperature (quoted by Železný and others)."], "members": [{"member": "Nb", "note": "As the cell repeats, its added Na and Nb atoms form an endless network of sites under 4 Å apart. By formal charges, its ions' shifts give a polarisation in µC/cm² of 12 in r²SCAN+rVV10, 13.1 in PBEsol and 9.6 in the LDA. Its own record lists a doubt.", "r²SCAN+rVV10": 8.0, "PBEsol": 7.4, "LDA": 7.4}, {"member": "Ta", "note": "As the cell repeats, its added Na and Ta atoms form an endless network of sites under 4 Å apart. By formal charges, its ions' shifts give a polarisation in µC/cm² of 8.3 in r²SCAN+rVV10, 9.2 in PBEsol and 8.8 in the LDA. Its own record lists a doubt.", "PBEsol": 8.0}]}, {"quantity": "the permittivity between fields of ±1 MV/cm along the most polarisable axis", "methods_and_checks": ["DFT in VASP at 0 K, in small ordered cells, from structures that the learned potential PET-MAD proposed. Each functional has its own relaxations. Of the checks against measurements that bear on such cells, r²SCAN+rVV10 passed none and missed 1, as the members' records say. A doped cell is one arrangement in one shape of cell, either of which can decide the sign of a change."], "members": [{"member": "Nb", "note": "As the cell repeats, its added Na and Nb atoms form an endless network of sites under 4 Å apart. The field switches it in r²SCAN+rVV10 and PBEsol. Its own record lists a doubt.", "r²SCAN+rVV10": 180.0, "PBEsol": 182.0, "LDA": 146.0}, {"member": "Ta", "note": "As the cell repeats, its added Na and Ta atoms form an endless network of sites under 4 Å apart. Its own record lists a doubt."}]}, {"quantity": "the gap, in eV", "methods_and_checks": ["DFT in VASP at 0 K, in small ordered cells, from structures that the learned potential PET-MAD proposed. Each functional has its own relaxations, but for the hybrids and any G₀W₀, which are on the r²SCAN+rVV10 structures. Of the checks against measurements that bear on such cells, HSE06 passed 1 and missed none, as the members' records say. A doped cell is one arrangement in one shape of cell, either of which can decide the sign of a change."], "members": [{"member": "Nb", "note": "As the cell repeats, its added Na and Nb atoms form an endless network of sites under 4 Å apart. Its own record lists a doubt.", "r²SCAN+rVV10": 2.7, "PBEsol": 2.28, "LDA": 2.27, "HSE06": 3.74, "dielectric-dependent hybrid": 3.79}, {"member": "Ta", "note": "As the cell repeats, its added Na and Ta atoms form an endless network of sites under 4 Å apart. Its own record lists a doubt.", "r²SCAN+rVV10": 2.96, "PBEsol": 2.53, "LDA": 2.56, "HSE06": 4.09, "dielectric-dependent hybrid": 4.19}], "agreement": {"margin": 0.02, "all methods": {"on_each_member's_sign": {"agree": 2, "disagree": 0}, "on_each_pair's_order": {"agree": 1, "disagree": 0}}, "PBEsol against r²SCAN+rVV10": {"on_each_member's_sign": {"agree": 2, "disagree": 0}, "on_each_pair's_order": {"agree": 1, "disagree": 0}, "mean_difference": -0.425, "mean_absolute_difference_as_percent_of_the_mean_size": 15.0, "mean_absolute_difference_in_changes_between_members_as_percent_of_their_mean_size": 3.8}, "LDA against r²SCAN+rVV10": {"on_each_member's_sign": {"agree": 2, "disagree": 0}, "on_each_pair's_order": {"agree": 1, "disagree": 0}, "mean_difference": -0.415, "mean_absolute_difference_as_percent_of_the_mean_size": 14.7, "mean_absolute_difference_in_changes_between_members_as_percent_of_their_mean_size": 11.5}, "HSE06 against r²SCAN+rVV10": {"on_each_member's_sign": {"agree": 2, "disagree": 0}, "on_each_pair's_order": {"agree": 1, "disagree": 0}, "mean_difference": 1.08, "mean_absolute_difference_as_percent_of_the_mean_size": 38.3, "mean_absolute_difference_in_changes_between_members_as_percent_of_their_mean_size": 34.6}, "dielectric-dependent hybrid against r²SCAN+rVV10": {"on_each_member's_sign": {"agree": 2, "disagree": 0}, "on_each_pair's_order": {"agree": 1, "disagree": 0}, "mean_difference": 1.16, "mean_absolute_difference_as_percent_of_the_mean_size": 41.0, "mean_absolute_difference_in_changes_between_members_as_percent_of_their_mean_size": 53.8}}}]}